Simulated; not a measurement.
{"formula": "Ba3Mg8Ag3", "space_group": "Immm", "property": "Bader charges", "method": {"name": "r²SCAN, with Bader's analysis of the density", "program": "our DFT code", "known_error": "In our tests on over 100 crystals, our DFT code's and VASP's mean charges of an element differed by 0.01 e in the median, and by about 0.3 e at most, in perchlorates, where our DFT code's match a calculation with all the electrons."}, "notes": ["Sites are numbered by element in the order of the structure's list, and are given only where an element's atoms differ by 0.05 e or more.", "A Bader charge is not an oxidation state: in a salt it's usually smaller, and in an alloy it also counts how the atoms share the space.", "Our own script averages the atoms' charges, and gives any maximum of the density on a bond between two like atoms of a non-metal or metalloid to those atoms.", "Electrons between the atoms, as in an electride, count as an atom's unless the density has a maximum there."], "structure": {"cell": {"a": 5.095, "b": 11.218, "c": 14.361}, "sites": [["Ba", "2a", 0, 0, 0], ["Ba", "4i", 0, 0, 0.3331], ["Mg", "8l", 0, 0.285, 0.1041], ["Mg", "8l", 0, 0.3429, 0.3167], ["Ag", "2d", 0.5, 0, 0.5], ["Ag", "4h", 0, 0.252, 0.5]], "relaxed_in": "r²SCAN", "starting_structure": "a calculated one from the Alexandria database"}, "values": {"mean_charges_e": {"Ba": 1.1, "Mg": 0.49, "Ag": -2.42}, "charges_of_unlike_sites_e": {"Mg1": 0.61, "Mg2": 0.38, "Ag1": -1.68, "Ag2": -2.79}, "mean_basin_volumes_Å3": {"Ba": 32.1, "Mg": 21.6, "Ag": 47.0}}, "ground_state": {"method": "r²SCAN", "program": "our DFT code", "energy_above_hull_meV_per_atom": 82, "magnetic_order": "none"}, "run_times": {"this_property": ["Our DFT code, r²SCAN single point with Bader charges (14 atoms, 288 k-points): 31 s on 16 vCPUs (Intel Xeon)."]}}